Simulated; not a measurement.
{"material": "Mo₃Si on H-terminated diamond(110)", "family": "contacts to diamond", "design": {"semiconductor": "diamond", "face": "(110)", "contact": "Mo3Si", "termination": "H"}, "name": "Mo₃Si on H-terminated diamond(110)", "semiconductor": "diamond", "semiconductor_face": "(110)", "contact": "Mo3Si", "contact_structure": "A15", "contact_space_group": "Pm-3n", "spin": "none, so any magnetic order is left out", "terminating_element": "H", "segregated_element": null, "method": "Periodic cells of alternating semiconductor and contact, each with two interfaces and its own orientation of the contact, which takes the strain. The learned potential PET-MAD chose each cell's endings and arrangement. Our DFT code then relaxed all but the semiconductor's middle in r²SCAN (PAW, 480 eV). A barrier joins r²SCAN's Fermi level to the bulk's HSE06 band edges through the electrostatic potential in that middle, with spin–orbit coupling in the valence edge. It and the interface energy are means of the cell's two interfaces. The interface energy is against the bulk semiconductor and the strained contact, whose strain energy is the learned potential's, at the chemical potentials given, which are in the middle of any range that is left free, and against the pure element for any added atoms. That with no reservoir has each cell at the potentials that favour it least, of those that the two crystals allow. A relaxation has settled once its forces are under 0.12 eV/Å and the next step promises under 0.03 eV, or once they are under 0.35 eV/Å and two steps have gained under 0.03 eV.", "check_against_measurements": {"summary": "This method failed its comparison with measurements on such contacts. Against published hole barriers of 38 contacts on bare or terminated diamond, it was 0.62 eV off (root mean square), and 0.31 eV too high on average. The difference between two contacts or terminations was 0.66 eV off, which ties with the 0.67 eV of predicting none. Compounds and interface energies are unchecked. That comparison came before terminated faces were made to keep their order, and a rerun of most of those cases was no better. The calculated gap is 5.30 eV, against a measured 5.47 (as quoted by Baumann and Nemanich, Journal of Applied Physics 83, 2072, 1998). So these values are this method's, and aren't known to be a real contact's.", "properties": {}}, "notes": ["with one cell, the barrier is that of the arrangement found, and another search could give a different one", "every interface is clean and at 0 K; the search lets the outer 3 to 4 Å of each crystal mix, which for a reactive metal can take up most or all of the contact, as that may be only 11 Å thick", "the search is short and can miss the lowest arrangement, and the barriers have no image lowering or band bending", "the k-mesh is shifted to leave out the zone's centre, so states at a band's very edge aren't sampled; a negative barrier means that the Fermi level lies in the band, and its size is rough", "VASP supplied the band edges' small steps from the k-mesh to the true extrema, and the spin–orbit shift", "each face has one terminating atom for each of its outer atoms, and the search favoured arrangements that keep that layer on it under the contact"], "caution": "Some of these results are doubtful; see the notes after them.", "electron_barrier_eV": 4.82, "hole_barrier_eV": 0.47, "hse06_band_gap_eV": 5.3, "interface_energy_J_per_m2": 1.19, "interface_energy_with_no_reservoir_J_per_m2": 1.48, "values_are": "means over the cells", "cells_without_a_result": 0, "barrier_standard_error_eV": 0.14, "barrier_standard_error_is": "from the 0.14 eV by which such a contact's cells usually scatter", "chemical_potentials_against_the_elements_eV": {"C": 0.0, "Mo": -0.22, "Si": -0.66}, "cells": [{"contact_face": "(110)", "contact_strains_percent": [3.1, 3.1], "area_angstrom2": 35.9, "formula": "C128H16Mo24Si10", "electron_barrier_eV": 4.82, "hole_barrier_eV": 0.47, "interface_energy_J_per_m2": 1.19, "k_mesh": [6, 4, 1], "largest_force_eV_per_angstrom": 0.276, "relaxation_settled": true, "thickest_mixed_layer_angstrom": 0.0, "contact_atoms": 34, "contact_atoms_over_3.6_angstrom_from_the_semiconductors": 34, "structure_from_the_learned_potential": {"lattice_angstrom": [[5.035, 0.0, 0.0], [0.0, 7.121, 0.0], [-1.312, -1.645, 39.849]], "species": ["Mo", "Mo", "Mo", "Mo", "Mo", "Mo", "Si", "Si", "H", "H", "H", "H", "H", "H", "H", "H", "C", "C", "C", "C", "C", "C", "C", "C", "C", "C", "C", "C", "C", "C", "C", "C", "C", "C", "C", "C", "C", "C", "C", "C", "C", "C", "C", "C", "C", "C", "C", "C", "C", "C", "C", "C", "C", "C", "C", "C", "C", "C", "C", "C", "C", "C", "C", "C", "C", "C", "C", "C", "C", "C", "C", "C", "C", "C", "C", "C", "C", "C", "C", "C", "C", "C", "C", "C", "C", "C", "C", "C", "C", "C", "C", "C", "C", "C", "C", "C", "C", "C", "C", "C", "C", "C", "C", "C", "C", "C", "C", "C", "C", "C", "C", "C", "C", "C", "C", "C", "C", "C", "C", "C", "C", "C", "C", "C", "C", "C", "C", "C", "C", "C", "C", "C", "C", "C", "C", "C", "C", "C", "C", "C", "C", "C", "C", "C", "H", "H", "H", "H", "H", "H", "H", "H", "Si", "Si", "Mo", "Mo", "Mo", "Mo", "Mo", "Mo", "Si", "Si", "Mo", "Mo", "Mo", "Mo", "Mo", "Mo", "Si", "Si", "Mo", "Mo", "Mo", "Mo", "Mo", "Mo", "Si", "Si"], "cartesian_positions_angstrom": [[4.204, 4.273, -15.711], [1.687, 5.839, -15.71], [2.95, 1.494, -14.838], [0.431, 1.493, -14.836], [4.209, 6.054, -13.967], [1.69, 4.054, -13.966], [4.207, 3.368, -13.367], [1.691, 6.738, -13.364], [3.782, 1.204, -10.326], [1.268, 4.758, -10.32], [0.009, 6.81, -10.32], [1.265, 1.194, -10.316], [5.043, 3.255, -10.311], [2.523, 3.247, -10.32], [3.784, 4.768, -10.323], [2.521, 6.813, -10.32], [5.037, 6.213, -9.405], [1.259, 1.799, -9.406], [3.779, 1.8, -9.409], [2.519, 2.651, -9.404], [5.037, 2.652, -9.4], [3.779, 5.361, -9.406], [2.518, 6.214, -9.406], [1.259, 5.361, -9.409], [2.516, 0.004, -8.18], [1.26, 0.888, -8.179], [0.002, 0.004, -8.181], [3.776, 0.885, -8.182], [3.778, 4.447, -8.18], [0.002, 3.567, -8.178], [2.518, 3.564, -8.179], [1.26, 4.448, -8.183], [1.257, 5.341, -6.922], [3.776, 1.78, -6.925], [5.035, 6.232, -6.922], [2.515, 6.232, -6.924], [3.775, 5.342, -6.924], [1.257, 1.781, -6.924], [5.036, 2.672, -6.92], [2.515, 2.67, -6.922], [3.776, 0.89, -5.665], [1.256, 4.452, -5.663], [2.516, 0.0, -5.662], [-0.003, 3.563, -5.662], [2.516, 3.561, -5.661], [3.774, 4.454, -5.663], [-0.002, -0.002, -5.662], [1.256, 0.891, -5.667], [5.036, 6.228, -4.403], [2.518, 2.668, -4.403], [2.514, 6.23, -4.405], [-0.002, 2.67, -4.405], [3.776, 1.78, -4.407], [1.257, 1.78, -4.406], [1.258, 5.339, -4.403], [3.774, 5.344, -4.404], [0.0, 0.0, -3.147], [3.777, 4.451, -3.147], [0.0, 3.561, -3.147], [3.777, 0.89, -3.147], [2.518, 0.0, -3.147], [1.259, 4.451, -3.147], [2.518, 3.561, -3.147], [1.259, 0.89, -3.147], [1.259, 1.78, -1.888], [0.0, 6.231, -1.888], [1.259, 5.341, -1.888], [0.0, 2.67, -1.888], [3.777, 1.78, -1.888], [2.518, 6.231, -1.888], [3.777, 5.341, -1.888], [2.518, 2.67, -1.888], [2.518, 3.561, -0.629], [1.259, 0.89, -0.629], [2.518, 0.0, -0.629], [1.259, 4.451, -0.629], [0.0, 3.561, -0.629], [3.777, 0.89, -0.629], [0.0, 0.0, -0.629], [3.777, 4.451, -0.629], [3.777, 5.341, 0.629], [2.518, 2.67, 0.629], [3.777, 1.78, 0.629], [2.518, 6.231, 0.629], [1.259, 5.341, 0.629], [0.0, 2.67, 0.629], [1.259, 1.78, 0.629], [0.0, 6.231, 0.629], [0.0, 0.0, 1.888], [3.777, 4.451, 1.888], [0.0, 3.561, 1.888], [3.777, 0.89, 1.888], [2.518, 0.0, 1.888], [1.259, 4.451, 1.888], [2.518, 3.561, 1.888], [1.259, 0.89, 1.888], [1.259, 1.78, 3.147], [0.0, 6.231, 3.147], [1.259, 5.341, 3.147], [0.0, 2.67, 3.147], [3.777, 1.78, 3.147], [2.518, 6.231, 3.147], [3.777, 5.341, 3.147], [2.518, 2.67, 3.147], [1.259, 0.889, 4.406], [3.776, 4.45, 4.406], [3.776, 0.888, 4.402], [1.258, 4.448, 4.403], [2.517, -0.001, 4.408], [2.517, 3.563, 4.404], [-0.001, 3.561, 4.405], [5.035, -0.0, 4.405], [1.258, 1.781, 5.663], [3.776, 5.34, 5.665], [2.516, 6.229, 5.666], [1.256, 5.338, 5.664], [3.776, 1.778, 5.663], [5.035, 2.671, 5.665], [2.517, 2.672, 5.662], [5.033, 6.232, 5.665], [2.516, -0.002, 6.926], [3.775, 0.89, 6.923], [-0.0, 3.558, 6.926], [1.258, 0.892, 6.922], [3.781, 4.452, 6.926], [2.521, 3.562, 6.924], [1.257, 4.45, 6.926], [0.0, 7.122, 6.924], [2.517, 6.226, 8.186], [2.517, 2.668, 8.183], [3.774, 1.782, 8.182], [5.035, 6.23, 8.182], [3.778, 5.345, 8.185], [1.257, 1.785, 8.182], [5.032, 2.665, 8.184], [1.255, 5.343, 8.185], [2.518, 3.583, 9.408], [3.777, 0.872, 9.409], [1.261, 0.873, 9.408], [3.777, 4.435, 9.414], [0.002, 0.02, 9.409], [2.518, 0.021, 9.412], [1.258, 4.432, 9.413], [-0.002, 3.579, 9.411], [2.519, 2.985, 10.322], [3.776, 1.468, 10.324], [1.261, 5.026, 10.33], [1.261, 1.471, 10.323], [2.518, 6.553, 10.331], [0.008, 6.539, 10.32], [3.779, 5.035, 10.328], [-0.004, 2.98, 10.325], [2.9, 1.53, 13.373], [0.381, 5.279, 13.378], [2.9, 5.962, 13.974], [0.38, 0.849, 13.978], [1.638, 3.405, 14.845], [4.157, 3.407, 14.846], [2.897, 0.626, 15.715], [0.379, 6.185, 15.719], [2.898, 5.172, 16.507], [0.38, 1.642, 16.508], [2.896, 2.522, 17.36], [0.379, 4.289, 17.361], [4.152, 6.965, 18.251], [1.634, 6.967, 18.251], [2.895, 4.296, 19.062], [0.378, 2.516, 19.064], [2.895, 1.631, 19.927], [0.378, 5.19, 19.928], [2.894, 6.076, 20.793], [0.378, 0.739, 20.795], [4.151, 3.407, 21.607], [1.633, 3.408, 21.607], [2.894, 0.731, 22.495], [0.377, 6.085, 22.497], [2.895, 5.205, 23.349], [0.377, 1.616, 23.35]]}, "structure_relaxed_in_r2scan": {"lattice_angstrom": [[5.035, 0.0, 0.0], [0.0, 7.121, 0.0], [-1.301, -1.653, 39.762]], "species": ["Mo", "Mo", "Mo", "Mo", "Mo", "Mo", "Si", "Si", "H", "H", "H", "H", "H", "H", "H", "H", "C", "C", "C", "C", "C", "C", "C", "C", "C", "C", "C", "C", "C", "C", "C", "C", "C", "C", "C", "C", "C", "C", "C", "C", "C", "C", "C", "C", "C", "C", "C", "C", "C", "C", "C", "C", "C", "C", "C", "C", "C", "C", "C", "C", "C", "C", "C", "C", "C", "C", "C", "C", "C", "C", "C", "C", "C", "C", "C", "C", "C", "C", "C", "C", "C", "C", "C", "C", "C", "C", "C", "C", "C", "C", "C", "C", "C", "C", "C", "C", "C", "C", "C", "C", "C", "C", "C", "C", "C", "C", "C", "C", "C", "C", "C", "C", "C", "C", "C", "C", "C", "C", "C", "C", "C", "C", "C", "C", "C", "C", "C", "C", "C", "C", "C", "C", "C", "C", "C", "C", "C", "C", "C", "C", "C", "C", "C", "C", "H", "H", "H", "H", "H", "H", "H", "H", "Si", "Si", "Mo", "Mo", "Mo", "Mo", "Mo", "Mo", "Si", "Si", "Mo", "Mo", "Mo", "Mo", "Mo", "Mo", "Si", "Si", "Mo", "Mo", "Mo", "Mo", "Mo", "Mo", "Si", "Si"], "cartesian_positions_angstrom": [[4.182, 4.288, -15.668], [1.664, 5.838, -15.668], [2.923, 1.502, -14.811], [0.405, 1.502, -14.811], [4.182, 6.031, -13.899], [1.664, 4.094, -13.899], [4.182, 3.372, -13.348], [1.664, 6.752, -13.348], [3.778, 1.201, -10.333], [1.253, 4.767, -10.326], [-0.004, 6.81, -10.326], [1.25, 1.212, -10.336], [5.038, 3.248, -10.336], [2.522, 3.247, -10.333], [3.769, 4.762, -10.332], [2.522, 6.81, -10.333], [5.037, 6.21, -9.414], [1.254, 1.801, -9.418], [3.778, 1.796, -9.418], [2.518, 2.65, -9.419], [5.032, 2.653, -9.42], [3.776, 5.359, -9.417], [2.515, 6.216, -9.416], [1.258, 5.361, -9.411], [2.518, 0.003, -8.183], [1.258, 0.884, -8.189], [-0.002, 0.002, -8.187], [3.776, 0.884, -8.187], [3.777, 4.445, -8.186], [-0.002, 3.559, -8.186], [2.519, 3.562, -8.188], [1.257, 4.443, -8.188], [1.257, 5.335, -6.924], [3.777, 1.777, -6.925], [5.035, 6.227, -6.924], [2.518, 6.225, -6.925], [3.778, 5.335, -6.924], [1.258, 1.777, -6.925], [5.036, 2.668, -6.922], [2.517, 2.668, -6.927], [3.779, 0.888, -5.666], [1.26, 4.448, -5.664], [2.521, -0.005, -5.666], [0.002, 3.559, -5.664], [2.516, 3.555, -5.665], [3.775, 4.447, -5.663], [0.001, -0.004, -5.668], [1.261, 0.886, -5.669], [5.034, 6.232, -4.405], [2.517, 2.666, -4.404], [2.521, 6.23, -4.406], [0.002, 2.669, -4.404], [3.777, 1.779, -4.412], [1.259, 1.776, -4.409], [1.26, 5.342, -4.408], [3.778, 5.34, -4.406], [0.0, 0.0, -3.147], [3.777, 4.451, -3.147], [0.0, 3.561, -3.147], [3.777, 0.89, -3.147], [2.518, 0.0, -3.147], [1.259, 4.451, -3.147], [2.518, 3.561, -3.147], [1.259, 0.89, -3.147], [1.259, 1.78, -1.888], [0.0, 6.231, -1.888], [1.259, 5.341, -1.888], [0.0, 2.67, -1.888], [3.777, 1.78, -1.888], [2.518, 6.231, -1.888], [3.777, 5.341, -1.888], [2.518, 2.67, -1.888], [2.518, 3.561, -0.629], [1.259, 0.89, -0.629], [2.518, 0.0, -0.629], [1.259, 4.451, -0.629], [0.0, 3.561, -0.629], [3.777, 0.89, -0.629], [0.0, 0.0, -0.629], [3.777, 4.451, -0.629], [3.777, 5.341, 0.629], [2.518, 2.67, 0.629], [3.777, 1.78, 0.629], [2.518, 6.231, 0.629], [1.259, 5.341, 0.629], [0.0, 2.67, 0.629], [1.259, 1.78, 0.629], [0.0, 6.231, 0.629], [0.0, 0.0, 1.888], [3.777, 4.451, 1.888], [0.0, 3.561, 1.888], [3.777, 0.89, 1.888], [2.518, 0.0, 1.888], [1.259, 4.451, 1.888], [2.518, 3.561, 1.888], [1.259, 0.89, 1.888], [1.259, 1.78, 3.147], [0.0, 6.231, 3.147], [1.259, 5.341, 3.147], [0.0, 2.67, 3.147], [3.777, 1.78, 3.147], [2.518, 6.231, 3.147], [3.777, 5.341, 3.147], [2.518, 2.67, 3.147], [1.263, 0.89, 4.405], [3.775, 4.451, 4.408], [3.782, 0.89, 4.406], [1.258, 4.451, 4.407], [2.522, -0.002, 4.407], [2.517, 3.562, 4.404], [-0.001, 3.564, 4.405], [5.041, -0.003, 4.41], [1.255, 1.78, 5.664], [3.771, 5.341, 5.667], [2.512, 6.232, 5.667], [1.253, 5.341, 5.666], [3.774, 1.78, 5.664], [5.032, 2.672, 5.661], [2.515, 2.671, 5.662], [5.03, 6.231, 5.669], [2.514, 0.001, 6.925], [3.771, 0.892, 6.922], [0.001, 3.557, 6.923], [1.256, 0.892, 6.924], [3.777, 4.449, 6.926], [2.516, 3.56, 6.92], [1.258, 4.449, 6.922], [-0.005, 7.125, 6.924], [2.514, 6.225, 8.183], [2.512, 2.67, 8.183], [3.77, 1.785, 8.184], [5.033, 6.228, 8.184], [3.774, 5.345, 8.186], [1.256, 1.786, 8.185], [5.03, 2.665, 8.185], [1.255, 5.344, 8.183], [2.512, 3.581, 9.415], [3.772, 0.87, 9.412], [1.255, 0.87, 9.41], [3.771, 4.434, 9.416], [-0.003, 0.019, 9.415], [2.513, 0.016, 9.412], [1.252, 4.431, 9.412], [-0.007, 3.58, 9.415], [2.504, 2.987, 10.331], [3.772, 1.466, 10.326], [1.256, 5.031, 10.324], [1.257, 1.464, 10.326], [2.515, 6.538, 10.326], [-0.007, 6.549, 10.332], [3.772, 5.026, 10.332], [-0.005, 2.99, 10.333], [2.881, 1.538, 13.375], [0.363, 5.28, 13.376], [2.881, 6.001, 13.928], [0.364, 0.818, 13.928], [1.622, 3.409, 14.841], [4.14, 3.409, 14.841], [2.881, 0.624, 15.696], [0.363, 6.195, 15.697], [2.881, 5.189, 16.49], [0.363, 1.63, 16.49], [2.881, 2.516, 17.356], [0.363, 4.303, 17.356], [4.139, 6.97, 18.23], [1.622, 6.97, 18.23], [2.88, 4.302, 19.035], [0.363, 2.517, 19.035], [2.88, 1.63, 19.897], [0.363, 5.19, 19.897], [2.88, 6.077, 20.758], [0.363, 0.742, 20.758], [4.139, 3.41, 21.564], [1.622, 3.41, 21.564], [2.88, 0.743, 22.437], [0.363, 6.077, 22.437], [2.88, 5.191, 23.303], [0.363, 1.629, 23.303]]}}], "notes_on_the_results": {"notes": ["at hole barriers under 0.59 eV the Fermi level is inside r²SCAN's own valence band, whose holes may hold the barrier up", "the search could add or remove atoms at the chemical potentials given, as if from a reservoir, and the interface energy includes what that gained; had the two crystals been their only source, with pure elements left over, the same cells would give 1.48 J/m², or less if those elements reacted in turn"]}, "run_times": ["structure search with the learned potential PET-MAD (178 atoms): 1,569 s on 16 vCPUs (AMD EPYC).", "r²SCAN relaxation in our DFT code (178 atoms): 378 s on 16 vCPUs (Intel Xeon).", "r²SCAN single point in our DFT code (178 atoms): 777 s on 16 vCPUs (Intel Xeon)."]}